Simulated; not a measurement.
{"step": "H in the O vacancy → the vacancy + H on a nearby anion, in a cell of charge +1", "site": "a vacancy of O", "place": "1.1 Å into the amorphous InGa₃Zn₂O₈ from interface 1, amorphous InGa₃Zn₂O₈ under amorphous Al₂O₃", "stack": "amorphous Al₂O₃ on amorphous InGa₃Zn₂O₈", "series": ["the reactions of one O vacancy (at O117, a vacancy of O) in a stack of amorphous Al₂O₃ on amorphous InGa₃Zn₂O₈, by the reagent", "the step H in the O vacancy → the vacancy + H on a nearby anion, in a cell of charge +1, at the O vacancy of amorphous InGa₃Zn₂O₈ in a stack of amorphous Al₂O₃ on amorphous InGa₃Zn₂O₈, by its depth at interface 1, amorphous InGa₃Zn₂O₈ under amorphous Al₂O₃", "H in the O vacancy → the vacancy + H on a nearby anion, in a cell of charge +1, at the vacancy that O117 leaves in a stack of amorphous Al₂O₃ on amorphous InGa₃Zn₂O₈, and in stacks made from the same glass, by the channel's share of In among In and Ga"], "model": "The clean cell has 270 atoms and is 11.0 × 11.0 Å in the plane. It repeats 14 Å of amorphous InGa₃Zn₂O₈ and 11 Å of amorphous Al₂O₃, with no vacuum. The periodic stack has 14 Å of amorphous InGa₃Zn₂O₈ and 11 Å of amorphous Al₂O₃, with two abrupt interfaces and no hydrogen. Both glasses were melted and quenched together, with walls to keep their cations from mixing, on the learned potential NEP89, and then annealed on the learned potential PET-MAD, while a restraint kept the layers from polarising along the normal. This one was chosen from 8 that r²SCAN relaxed, by their energies, gaps, built-in fields and odd coordinations. It was quenched as InGaZnO₄, and Ga then replaced half of the In, evenly in depth and on the sites with fewer neighbours. r²SCAN aged it by keeping whichever of 1022 local disturbances lowered it, and relaxed its atoms and its period at a fixed area. The glass rearranged on that replacement, with atoms moving by up to 2.2 Å, so a site may have other neighbours than in the InGaZnO₄ stack. It is one model of many possible local structures.", "method": "Plane-wave PAW DFT in our DFT code, with waves that fade out about a cutoff of 510 eV and end at 561, the one k-point (¼, ¼, ¼) and 0.01 eV of Gaussian smearing. A model of springs sketched routes for this step, with its possible partners and the sides from which they meet. A learned potential followed those, and proposed 4 routes. The meta-GGA r²SCAN took a single point at each one's top, and relaxed the ends of each, with all atoms free in a fixed lattice. It ran a climbing-image nudged elastic band of five inner images on 3 of them, and the one with about the lowest top is given, with a preference for the named bonds and for low ends. The screened hybrid HSE06 then relaxed that route's ends and band again. The values in the double range-separated hybrid HISS are single points on HSE06's structures. A charge's periodic images are removed by this study's own solution of Komsa and Pasquarello's model for layered dielectrics. A band edge is the bulk's in the same functional, lined up by the potential in its layer. Every functional's start, top and end were solved with a search for lower electronic states. This is one step at one site of one model, and another mechanism can be lower. The energies have no vibrations, tunnelling or temperature.", "known_errors": "Against 10 measured activation energies of H₂'s reaction with dangling bonds and of the H's loss, with zero-point terms, HSE06 was 0.35 eV off on average (16% of their size). That missed our marks, but beat predicting no change between like cases. The others' mean misses were: HISS 0.36 eV (17%), r²SCAN 0.39 eV (18%). At the Si and Ge of a channel, its barriers counted from H₂ in the gas were on average 0.33 eV too low (21%), and its energies to free an H atom 0.48 eV too high (18%). Some of the measured barriers count from H₂ dissolved in the oxide, which could move that first error by 0.1 eV (6%) either way. Those are all in Si, SiGe, SiC or SiO₂, and no other material's, passivant's or step's energy was checked. In 162 cases drawn at random, a wider search from another seed found a top over 0.1 eV lower in r²SCAN for 11, by up to 1.05 eV (65% of its barrier). In 124 cases, VASP's r²SCAN barrier on the same structures differed by 0.01 eV on average (0.9%).", "notes": ["The two paths differ in whether Ga6–O258 changes, so some of the functionals' spread may come from that."], "conventions": "The reaction energy is the end's less the start's. Each is this route's own local minimum, with the reactants or the products side by side, and their lowest form can lie well under it. Atoms keep their numbers in the clean stack, but for added ones and the site's own H, which follow those, and z runs across the layers. Each near atom is given in one periodic image, so a bond may cross the cell's edge. An IAO charge is an atom's charge in our DFT code's intrinsic atomic orbitals. This thin cell's gap is wider than the bulk's, so it can hold a carrier on atoms that it would leave in a thick layer.", "bonds_in_HSE06": {"broken": ["Ga8–O83", "Ga8–H271", "Al146–O213"], "formed": ["Ga6–O258", "Ga8–O130", "O83–H271", "Al168–O250"]}, "barrier_eV": {"HSE06": 1.26, "HISS": 1.51, "r²SCAN": 1.29}, "reverse_barrier_eV": {"HSE06": 0.73, "HISS": 0.77, "r²SCAN": 0.69}, "reaction_energy_eV": {"HSE06": 0.53, "HISS": 0.74, "r²SCAN": 0.6}, "agreement_of_the_functionals": {"spread_of_the_barrier": "0.25 eV, or 20% of HSE06's barrier", "all_give_the_reaction_energy_one_sign": true}, "paths": {"HSE06": {"distance_along_it_angstrom": [0.0, 1.25, 2.55, 3.96, 5.04, 6.04, 7.37], "uncorrected_energy_eV": [0.0, 0.25, 0.08, 1.28, 0.75, 0.71, 0.54], "lengths_angstrom": {"Ga6–O258": [2.61, 2.59, 2.83, 2.84, 2.79, 2.58, 2.22], "Ga8–O83": [1.86, 1.99, 2.63, 2.8, 2.93, 2.78, 2.33], "Ga8–O130": [2.63, 2.18, 1.93, 1.9, 1.95, 2.03, 2.21], "Ga8–H271": [1.57, 1.57, 1.55, 1.69, 2.14, 2.26, 2.59], "O83–H271": [2.77, 2.61, 2.63, 1.35, 0.98, 0.96, 0.96], "Al146–O213": [2.21, 2.51, 2.63, 2.71, 2.71, 2.66, 2.58], "Al168–O250": [2.56, 2.62, 2.36, 2.18, 2.14, 2.12, 2.17]}}, "r²SCAN": {"distance_along_it_angstrom": [0.0, 1.26, 2.6, 4.01, 4.88, 6.15, 7.33], "uncorrected_energy_eV": [0.0, 0.32, 0.15, 1.31, 0.83, 0.77, 0.6], "lengths_angstrom": {"Ga8–O83": [1.87, 2.31, 2.62, 2.8, 2.93, 2.67, 2.3], "Ga8–O130": [2.56, 2.02, 1.93, 1.9, 1.95, 2.06, 2.2], "Ga8–H271": [1.56, 1.55, 1.54, 1.69, 2.11, 2.35, 2.59], "O83–H271": [2.76, 2.64, 2.63, 1.35, 0.99, 0.96, 0.97], "Al146–O213": [2.21, 2.3, 2.6, 2.67, 2.7, 2.62, 2.53], "Al168–O250": [2.63, 2.68, 2.43, 2.25, 2.17, 2.16, 2.22]}}}, "hydrogen's_vibrations_in_r²SCAN": {"moving_atoms_with_all_others_held": ["H271"], "harmonic_modes_per_cm": {"start": [607, 738, 1877], "top": ["1072i", 937, 1396], "end": [707, 916, 3577]}, "zero_point_energy_to_add_eV": {"barrier": {"H": -0.055, "D": -0.039}, "reverse_barrier": {"H": -0.178, "D": -0.126}, "reaction_energy": {"H": 0.123, "D": 0.087}}}, "rates": {"about": "Estimates as (kT/h) exp(−barrier/kT), with any zero-point term above, and with no entropy or tunnelling. They are for atoms that already lie as at that end, so the supply of a reactant isn't in them. A barrier under 0.15 eV has none, nor has a path with no top between its ends, or an end that is held or that lies over a dip. The isotope ratio is from the harmonic partition functions of the modes above. An error of 0.1 eV is a factor of 18 at 125 °C, and of 6 at 400 °C.", "forward at 125 °C": {"log10_per_second": {"HSE06": -2.3, "HISS": -5.5, "r²SCAN": -2.7}, "spread_in_decades": 3.2, "rate_over_that_with_D_for_every_moving_H": 1.8}, "forward at 400 °C": {"log10_per_second": {"HSE06": 4.1, "HISS": 2.3, "r²SCAN": 3.9}, "spread_in_decades": 1.8, "rate_over_that_with_D_for_every_moving_H": 1.6}, "reverse at 125 °C": {"log10_per_second": {"HSE06": 5.9, "HISS": 5.4, "r²SCAN": 6.4}, "spread_in_decades": 1.0, "rate_over_that_with_D_for_every_moving_H": 4.9}, "reverse at 400 °C": {"log10_per_second": {"HSE06": 9.0, "HISS": 8.7, "r²SCAN": 9.3}, "spread_in_decades": 0.6, "rate_over_that_with_D_for_every_moving_H": 2.7}}, "electrons_in_HSE06": {"gap of amorphous InGa₃Zn₂O₈, eV": 2.86, "start": {"iao_charges": {"H271": -0.17, "Ga8": 0.84, "Ga25": 1.16, "In31": 1.25, "O83": -0.96}}, "top": {"iao_charges": {"H271": 0.12, "Ga8": 0.54, "Ga25": 1.16, "In31": 1.24, "O83": -0.86}, "localised orbitals over the valence edge of amorphous InGa₃Zn₂O₈": [{"eV": 1.36, "spin": "both", "filling": 1.0, "largest_shares": {"H271": 0.23, "Ga8": 0.2, "O83": 0.2, "O204": 0.05}}]}, "end": {"iao_charges": {"H271": 0.37, "Ga8": 0.42, "Ga25": 1.12, "In31": 1.2, "O83": -0.82}, "localised orbitals over the valence edge of amorphous InGa₃Zn₂O₈": [{"eV": 1.8, "spin": "both", "filling": 1.0, "largest_shares": {"Ga8": 0.41, "O130": 0.08}}]}}, "ends_in_HSE06": {"start": [{"atom": "H271", "bonds_angstrom": {"Ga8": 1.568}}, {"atom": "Ga8", "bonds_angstrom": {"H271": 1.568, "O204": 1.788, "O83": 1.86, "O253": 1.889}, "bond_angles_degrees": [92.5, 101.9, 107.5, 108.5, 120.2, 120.6]}, {"atom": "Ga25", "bonds_angstrom": {"O122": 1.878, "O225": 1.892, "O229": 1.893, "O106": 1.895}, "bond_angles_degrees": [91.4, 102.1, 104.6, 112.7, 117.0, 122.1]}, {"atom": "In31", "bonds_angstrom": {"O130": 2.04, "O112": 2.095, "O70": 2.115, "O206": 2.23, "O106": 2.338}}, {"atom": "O83", "bonds_angstrom": {"Al168": 1.736, "Ga8": 1.86, "Zn44": 1.97}, "bond_angles_degrees": [99.1, 123.5, 129.0]}], "end": [{"atom": "H271", "bonds_angstrom": {"O83": 0.964}}, {"atom": "Ga8", "bonds_angstrom": {"O204": 1.846, "O253": 2.014, "O130": 2.214}, "bond_angles_degrees": [75.1, 95.1, 98.6]}, {"atom": "Ga25", "bonds_angstrom": {"O122": 1.902, "O225": 1.903, "O106": 1.903, "O229": 1.904}, "bond_angles_degrees": [90.3, 100.3, 101.7, 113.3, 119.2, 122.3]}, {"atom": "In31", "bonds_angstrom": {"O130": 2.062, "O112": 2.106, "O70": 2.118, "O206": 2.246, "O106": 2.27}}, {"atom": "O83", "bonds_angstrom": {"H271": 0.964, "Al168": 1.802, "Zn44": 2.107}, "bond_angles_degrees": [91.1, 110.4, 123.2]}]}, "near_atoms_in_HSE06_angstrom": {"start": {"H271": [-1.28, 0.68, -0.74], "O83": [1.04, -0.08, 0.58], "Ga8": [0.07, 1.29, -0.23], "Ga12": [1.07, -2.76, -1.07], "Zn44": [2.7, 0.04, -0.47], "O253": [1.47, 1.67, -1.44], "O204": [0.07, 2.55, 1.04], "Zn53": [0.86, 0.01, -2.66], "Al168": [0.98, -0.62, 2.23], "O74": [1.87, -1.26, -1.66], "O225": [-2.35, -0.94, 1.43], "O119": [-0.53, -2.77, 0.01], "Ga7": [-2.27, -1.95, -0.14], "O61": [1.19, 0.9, 3.09], "O102": [-2.33, -1.53, -1.97], "O130": [-1.29, 3.44, -0.9], "O133": [-0.42, -1.4, 3.06], "Ga25": [-2.83, 0.84, 1.85], "O218": [-0.81, 0.82, -3.39], "O259": [2.3, -1.81, 2.22], "Al146": [-2.12, -2.04, 2.95], "Al149": [-1.05, 3.91, 0.86], "Ga39": [-2.46, -0.12, -3.3], "O106": [-3.83, 1.67, 0.47], "O70": [-3.82, 1.01, -2.49], "In31": [-3.12, 2.74, -1.49], "O250": [1.77, -0.86, 4.66], "O213": [-1.85, -1.93, 5.15], "Ga6": [4.49, 4.78, -3.85], "O258": [2.33, 5.09, -5.29]}, "top, those over 0.1 Å from the start": {"H271": [0.0, 0.0, 0.0], "O83": [1.01, -0.56, 0.69], "Ga8": [-0.3, 1.57, -0.56], "Ga12": [1.17, -2.12, -0.38], "Zn44": [2.61, 0.35, -0.55], "O253": [1.48, 1.8, -1.4], "Al168": [1.03, -0.73, 2.49], "O74": [1.98, -1.13, -1.65], "O119": [-0.59, -2.83, -0.05], "O130": [-1.46, 3.04, -0.87], "O133": [-0.52, -1.45, 3.15], "O259": [2.36, -1.87, 2.44], "Al146": [-2.12, -2.08, 2.72], "Al149": [-1.1, 3.84, 0.78], "In31": [-3.35, 2.88, -1.65], "O250": [1.65, -0.86, 4.58], "O213": [-1.82, -1.96, 5.41], "Ga6": [4.63, 4.75, -3.76]}, "end, those over 0.1 Å from the start": {"H271": [0.59, -0.85, 0.2], "O83": [0.87, -0.12, 0.76], "Ga8": [-0.37, 1.47, -0.43], "Ga12": [1.07, -2.85, -1.16], "Zn44": [2.53, 0.25, -0.47], "O253": [1.38, 1.69, -1.39], "Zn53": [0.71, 0.0, -2.62], "Al168": [1.0, -0.65, 2.47], "O74": [1.65, -1.18, -1.46], "O133": [-0.5, -1.4, 3.14], "O218": [-0.88, 0.83, -3.48], "Al146": [-2.15, -2.05, 2.8], "In31": [-3.09, 2.64, -1.42], "O250": [1.71, -0.88, 4.51], "O213": [-1.8, -1.95, 5.35], "Ga6": [4.3, 4.78, -4.03], "O258": [2.46, 5.07, -5.26]}}, "other_routes_in_r²SCAN": ["Its top lies 0.16 eV over the given one's.", "Its top lies 0.45 eV over the given one's."], "run_times": ["r²SCAN relaxation in our DFT code (270 atoms): 85 s on 16 vCPUs (AMD EPYC).", "r²SCAN single point with a search for lower states in our DFT code, 4 runs (270 atoms): 137 to 254 s each on 16 vCPUs (AMD EPYC).", "sketches of the reaction's routes from a model of springs: 5 s on 2 vCPUs (AMD EPYC).", "searches for saddles and their ends with a learned potential, and not DFT (270 atoms): 44 s on one shared H100.", "r²SCAN single point in our DFT code, 4 runs (270 atoms): 60 to 88 s each on 16 vCPUs (AMD EPYC).", "r²SCAN relaxation of a reaction's end in our DFT code, 8 runs (270 atoms): 138 to 239 s each on 16 vCPUs (AMD EPYC).", "r²SCAN elastic band in our DFT code, 3 runs (270 atoms): 990 to 1,487 s each on 16 vCPUs (AMD EPYC, Intel Xeon).", "HSE06 relaxation in our DFT code (270 atoms): 25 s on one H200.", "HSE06 single point with a search for lower states in our DFT code (270 atoms): 588 s on 32 vCPUs (AMD EPYC).", "HSE06 relaxation of a reaction's end in our DFT code (270 atoms): 15 s on one H100.", "HSE06 relaxation of a reaction's end in our DFT code (270 atoms): 18 s on one H200.", "HSE06 elastic band in our DFT code (270 atoms): 121 s on one H100.", "HSE06 single point with a search for lower states in our DFT code, 2 runs (270 atoms): 34 to 43 s each on one H200.", "HSE06 single point with a search for lower states in our DFT code (270 atoms): 41 s on one H100.", "HISS single point with a search for lower states in our DFT code (270 atoms): 80 s on one H200.", "HISS single point with a search for lower states in our DFT code (270 atoms): 559 s on 32 vCPUs (AMD EPYC).", "HISS single point with a search for lower states in our DFT code, 2 runs (270 atoms): 59 to 66 s each on one H100.", "r²SCAN displacements of hydrogen in our DFT code, 3 runs (270 atoms): 196 to 253 s each on 16 vCPUs (AMD EPYC)."]}